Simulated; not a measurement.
{"fragment": "SiCl3N(C(CH3)(NCH(CH3)2))(CH(CH3)2)", "formula": "SiC8H17N2Cl3", "face": "CoSi₂(111)", "about": "Part of a network of reactions for the thermal atomic layer deposition of CoSi2 on itself. The slab was cut from the crystal at rev-vdW-DF2's lattice (a = 5.349 Å), and is 10.7 Å thick, with its lowest 50% of atoms held and Si outermost. In rev-vdW-DF2 it had the lowest surface energy of 18 endings of 9 low-index faces that aren't polar, each in its smallest cell, at chemical potentials midway between those of the film's equilibria with its two neighbouring solids. In rev-vdW-DF2's tests of this slab with Cl, CO and an adatom, a finer k-mesh than the energies' moved an energy of adsorption by up to 0.02 eV (1.6%), a wider cell (where the site was the same) by 0.01 eV (1.2%), and more held layers by 0.09 eV (7.5%), where the percentages are of those energies' mean size.", "method": "Plane-wave PAW DFT. rev-vdW-DF2 made the structures and vibrations, from starts that learned potentials proposed, and r²SCAN+rVV10, optB88-vdW and RPBE are single points on those structures. optB88-vdW is close kin to rev-vdW-DF2, so their agreement shows little, and RPBE has no dispersion, so it binds large fragments too weakly. A star marks what is adsorbed. Each fragment is alone in its cell on a clean face, where a film that grows is crowded and rough. Energies are electronic, with no zero-point energy unless they say so. The slab is Co48Si96, with its lowest 72 atoms held, in a cell of 1.49 nm² by 30 Å, with a dipole correction. Its k-mesh is 2×2 shifted for structures and 3×3 shifted for energies, which are extrapolated from a Gaussian smearing of 0.2 eV. Each energy had a search for lower electronic states. rev-vdW-DF2's also tested for a magnet, and the other methods have spin only where it found one. Free molecules and solids were relaxed in rev-vdW-DF2 too, in cells and meshes of their own, and each method has one cutoff for them and the slab. Atoms count as bonded within 1.22 times the sum of their covalent radii plus 0.1 Å, and hollows of different stacking aren't told apart. Wavenumbers are with the slab held still, so by the reduced mass the stretch of a bond to one of its atoms is too low, by up to about half where that atom is much the lighter.", "search": "The learned potential PET-MAD relaxed 112 starts, which were made by bringing the free molecule down onto the face, so a form that lies behind a barrier isn't among them. It then tried 96 changes to the lowest. Another learned potential relaxed 144 more starts. DFT relaxed 4 of the proposed structures.", "known_errors": ["Against 9 binding energies of H, O and small molecules on Ru, Rh and Ir, derived from measurements, the mean absolute error was 0.33 eV (29% of the mean size) in rev-vdW-DF2, 0.49 (43%) in r²SCAN+rVV10, 0.33 (29%) in optB88-vdW and 0.29 (25%) in RPBE. In rev-vdW-DF2, all of them were too strong. RPBE's error is mostly that of NH₃ and two alkanes, which it binds too weakly or not at all. In rev-vdW-DF2, 7 differences between them of over 0.2 eV (0.61 on average) were 25% off, and 100% had the right sign. So rev-vdW-DF2 missed our pass mark (0.2 eV and 25%, with differences under 50% off and 85% right in sign). Trends between faces are barely tested. No measured case had a halogen, a precursor or a large ligand, or was on Mo or a compound.", "A random 75 early fragments were searched again, about three times as hard and from another seed. In rev-vdW-DF2 that found a state over 0.1 eV lower (3% of a mean formation energy) in 6 of them, by at most 0.8 eV. The larger ones among them had had about 50 to 65 starts on PET-MAD, where later ones have 112."], "in_rev-vdW-DF2": {"bonded": "no bond to the slab", "bonds_to_the_slab_Å": "none, and the nearest contact is 2.95 Å", "own_bonds_Å": {"C1–C5": 1.51, "C5–N6": 1.28, "N6–C7": 1.46, "C7–C9": 1.53, "C7–C13": 1.53, "C5–N17": 1.41, "N17–C18": 1.51, "C18–C20": 1.53, "C18–C24": 1.53, "N17–Si28": 1.72, "Si28–Cl29": 2.06, "Si28–Cl30": 2.05, "Si28–Cl31": 2.06}, "bader_charge_e": -0.08, "bader_charges_e": {"C1": -0.0, "C5": 1.03, "N6": -1.12, "C7": 0.37, "C9": 0.02, "C13": 0.03, "N17": -1.47, "C18": 0.31, "C20": 0.02, "C24": 0.03, "Si28": 2.91, "Cl29": -0.75, "Cl30": -0.74, "Cl31": -0.73}, "work_function_eV": {"clean": 5.15, "with_it": 5.02}, "largest_move_of_a_slab_atom_Å": 0.02, "wavenumbers_cm-1": "15 21 25 33 38 49 56 65 88 96 110 121 130 134 165 171 179 197 206 220 229 239 255 256 288 301 320 390 412 425 443 484 500 537 546 560 568 693 802 834 892 898 900 926 928 932 989 1006 1040 1103 1109 1119 1142 1152 1175 1239 1279 1287 1320 1334 1339 1353 1358 1360 1414 1418 1421 1426 1429 1432 1434 1441 1443 1453 1464 1623 2828 2915 2926 2937 2941 2952 2954 2992 2996 3002 3008 3008 3012 3014 3048 3050 3064", "poses_and_their_eV_above_it_on_the_structures_mesh": [["no bond to the slab", 0.0], ["no bond to the slab", 0.02]]}, "run_times": ["a search for a fragment's poses with the learned potential PET-MAD (175 atoms): 1,629 s on 16 vCPUs (AMD EPYC).", "relaxations with a learned potential, and not DFT (175 atoms): 34 s on one shared H100.", "rev-vdW-DF2 relaxation of a slab, 5 runs (144 to 175 atoms): 66 to 289 s each on 16 vCPUs (AMD EPYC, Intel Xeon).", "rev-vdW-DF2 single point on a slab, with a search for lower electronic states, 3 runs (144 to 175 atoms): 41 to 668 s each on 16 vCPUs (AMD EPYC).", "r²SCAN+rVV10 single point on a slab, with a search for lower electronic states, 2 runs (144 to 175 atoms): 256 to 545 s each on 16 vCPUs (AMD EPYC).", "optB88-vdW single point on a slab, with a search for lower electronic states, 2 runs (144 to 175 atoms): 76 to 367 s each on 16 vCPUs (AMD EPYC, Intel Xeon).", "RPBE single point on a slab, with a search for lower electronic states, 2 runs (144 to 175 atoms): 65 to 202 s each on 16 vCPUs (AMD EPYC, Intel Xeon).", "rev-vdW-DF2 force constants of an adsorbate by finite differences in the DFT code, 6 runs (175 atoms): 879 to 2,175 s each on 16 vCPUs (AMD EPYC, Intel Xeon)."]}